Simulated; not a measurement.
{"material": "amorphous Si₉₄Al₆ oxynitride with 88% N", "family": "silicate glasses and oxynitrides", "design": {"base": "Si", "second": "Al", "second_percent": 6, "third": null, "third_percent": 0, "fourth": null, "fourth_percent": 0, "nitrogen": 88}, "nominal_atomic_percent": {"Al": 2.53, "N": 50.84, "O": 6.93, "Si": 39.7}, "method": "The learned potential PET-MAD-S 1.6 cooled 6 melts of about 101 atoms (starting temperature 3800 to 4200 K) at 84 to 93 K/ps, with its pressure corrected to DFT's, to 45% of their starting temperature, and then to 300 K in a few ps. r²SCAN+rVV10 then relaxed each glass's atoms and volume at 0 K. Springs kept the hot anions from pairing. So fast a quench leaves more disorder than a real glass has, and the composition may really crystallise or unmix. VASP then calculated the cells in r²SCAN+rVV10 at one k-point, without spin. A cell counts as relaxed if no force is over 0.15 eV/Å. A learned potential proposes how the ions follow a strain or a field, and directions in which it slides are pinned. That can leave one cell's modulus a fifth too high. The moduli are Voigt's averages, an upper bound. Neighbours are counted within 1.32 times the cation's usual distance to its three nearest anions, and their means are over the cations. The mean bond length averages each kind of bond's median. The formation energy is from the elements' crystals and molecules, whose runs had their own cutoff and k-meshes, with no correction. The electrons' responses are plain r²SCAN's. The spectrum is of independent electrons on a finer mesh, with the empty bands raised by HSE06's shift. Tauc's line is fitted where α is 30,000 to 200,000 per cm, and no gap is given where it ends well below the cells' lowest transitions. The index is at 633 nm, from ε∞ in a finite field, with that spectrum's dispersion.", "check_against_measurements": {"summary": "Against measurements on dense films and bulk glasses of oxides and oxynitrides, this method's mean error, and its root-mean-square error in a change, were: density 1% low and 5% (45 cases); Young's modulus 18% low and 21% (29 cases); index 1% high and 3% (34 cases); dielectric constant κ 3% low and 37% (76 cases); Tauc gap 13% low and 23% (31 cases, and 1 with no value). Over amorphous materials of all sorts, they were 1% high and 2% for 50 bond lengths, and 1% high and 13% for 53 coordination numbers. No formation energy or thermal conductivity was compared.", "properties": {"density": {"bar": "met", "least_change_taken_as_resolved": "12%"}, "Young's modulus": {"bar": "missed, with an error in a change of 21% (23% among films), against a bar of 11% and 64% for predicting no change", "least_change_taken_as_resolved": "26%"}, "refractive index": {"bar": "missed, with an error in a change of 4.1% among films, against a bar of 3.5% and 19% for predicting no change", "least_change_taken_as_resolved": "7%"}, "dielectric constant κ": {"bar": "missed, with an error in a change of 37% (45% among films), against a bar of 15% and 90% for predicting no change", "least_change_taken_as_resolved": "57%"}, "Tauc gap": {"bar": "missed, with an error in a change of 23%, against a bar of 9% and 39% for predicting no change", "least_change_taken_as_resolved": "26%"}, "mean bond length": {"bar": "missed, with an error in a change of 2.7% among films, against a bar of 2% and 22% for predicting no change", "least_change_taken_as_resolved": "4%"}, "mean coordination number": {"bar": "missed, with an error in a change of 13% (15% among films), against a bar of 10% and 69% for predicting no change", "least_change_taken_as_resolved": "17%"}}}, "density_g_per_cm3": {"mean": 2.973, "standard_error": 0.036, "cells": 6}, "youngs_modulus_gpa": {"mean": 233.223, "standard_error": 5.145, "cells": 6}, "refractive_index": {"mean": 1.969, "standard_error": 0.012, "cells": 4}, "static_dielectric_constant": {"mean": 7.684, "standard_error": 0.173, "cells": 4}, "tauc_gap_ev": {"mean": 4.717, "standard_error": 0.073, "cells": 4}, "mean_coordination": {"mean": 4.008, "standard_error": 0.005, "cells": 6}, "mean_bond_length_angstrom": {"mean": 1.739, "standard_error": 0.001, "cells": 6}, "formation_energy_ev_per_atom": {"mean": -1.278, "standard_error": 0.008, "cells": 6}, "reuss_lower_bound_on_youngs_modulus_gpa": 226.251, "neighbours": {"Al": {"N": {"number": 3.667, "median_distance_angstrom": 1.886}, "O": {"number": 0.4, "median_distance_angstrom": 1.851}}, "N": {"Al": {"number": 0.179, "median_distance_angstrom": 1.886}, "Si": {"number": 2.866, "median_distance_angstrom": 1.738}}, "O": {"Al": {"number": 0.143, "median_distance_angstrom": 1.851}, "Si": {"number": 1.929, "median_distance_angstrom": 1.633}}, "Si": {"N": {"number": 3.667, "median_distance_angstrom": 1.738}, "O": {"number": 0.338, "median_distance_angstrom": 1.633}}}, "spectrum": {"note": "Near and below the gap it includes the defect states that so fast a quench leaves.", "photon_energy_ev": [3.7, 4.2, 4.7, 5.2, 5.7, 6.2, 6.7, 7.2, 7.7], "epsilon_2": [0.0, 0.003, 0.046, 0.128, 0.43, 0.815, 1.321, 1.981, 2.596]}, "notes_on_the_results": {"remarks": ["HSE06's highest filled and lowest empty levels at Γ, which may be a defect's, lie 4.29, 4.39, 4.31, 4.43 eV apart in the cells. It puts the six levels on each side of the gap 0.91 eV further apart, on average, than r²SCAN does.", "Tauc's line is fitted to the cells' mean r²SCAN spectrum of independent electrons, raised by that much, where α is 30,000 to 200,000 cm⁻¹. α first reaches 10,000 cm⁻¹ at 4.95 eV and 100,000 cm⁻¹ at 6.15 eV.", "The cells' own indices are 1.993, 1.955, 1.983, 1.944, and those cells' mean density is 2.947 g/cm³."]}, "run_times": ["melt and quench on the learned potential PET-MAD-S 1.6 (with VASP's single points, to correct its pressure), 6 runs (97 to 104 atoms): 4,388 to 7,732 s each on 4 vCPUs (AMD EPYC, Intel Xeon).", "r²SCAN+rVV10 relaxation in VASP, 6 runs (97 to 104 atoms): 171 to 304 s each on 16 vCPUs (AMD EPYC, Intel Xeon).", "r²SCAN response to a field in VASP, 4 runs (97 to 104 atoms): 530 to 992 s each on 16 vCPUs (AMD EPYC, Intel Xeon).", "r²SCAN+rVV10 force constants in VASP, 4 runs (97 to 104 atoms): 451 to 719 s each on 16 vCPUs (AMD EPYC, Intel Xeon).", "r²SCAN+rVV10 elastic constants in VASP, 6 runs (97 to 104 atoms): 397 to 740 s each on 16 vCPUs (AMD EPYC, Intel Xeon).", "HSE06 levels in VASP, 4 runs (97 to 104 atoms): 68 to 169 s each on 16 vCPUs (AMD EPYC, Intel Xeon).", "r²SCAN optical spectrum in VASP, 4 runs (97 to 104 atoms): 245 to 1,041 s each on 16 vCPUs (AMD EPYC)."]}